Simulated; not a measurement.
{"formula": "ZnCO3", "space_group": "R-3c", "property": "dielectric response", "method": {"name": "r²SCAN perturbation theory, at 0 K", "program": "dft", "known_error": "In our tests against measurements, in r²SCAN, electronic permittivities of main-group and closed-shell compounds were typically 4% too high (65 crystals), and static ones under 20 were 4% off (85, mostly measured at room temperature)."}, "notes": ["The indices and the reflectance, at normal incidence, hold well below the gap and above the vibrations, and the polarisability is by Clausius and Mossotti's relation. A single permittivity is a mean over directions, and the single index and the reflectance follow from the mean electronic permittivity. The principal indices are listed lowest first, and the birefringence is their spread.", "Tensors have x along a and y in the plane of a and b, and a Born tensor is that of the atom at its site's listed position, with a row for each direction of the field.", "The listed frequencies are harmonic, at Γ and transverse, with each degenerate set given once. Stability away from Γ wasn't calculated.", "The remaining notes are on the crystal's structure and ground state.", "The gap in r²SCAN is typically 20 to 30% too narrow, by our tests."], "values": {"static_permittivity": 9.67, "electronic_permittivity": 3.24, "ionic_permittivity": 6.44, "refractive_index": 1.8, "principal_refractive_indices": [1.646, 1.871, 1.871], "birefringence": 0.225, "reflectance_below_the_gap": 0.081, "electronic_polarisability_Å3_per_formula_unit": 4.76, "static_permittivity_tensor": [[10.1, 0, 0], [0, 10.1, 0], [0, 0, 8.9]], "electronic_permittivity_tensor": [[3.5, 0, 0], [0, 3.5, 0], [0, 0, 2.71]], "born_charges_e": [{"site": "Zn", "mean": 2.51, "tensor": [[2.57, 0.24, 0], [-0.24, 2.57, 0], [0, 0, 2.38]]}, {"site": "C", "mean": 2.36, "tensor": [[3.35, 0, 0], [0, 3.35, 0], [0, 0, 0.38]]}, {"site": "O", "mean": -1.62, "tensor": [[-2.69, 0, 0], [0, -1.26, -0.28], [0, -0.2, -0.92]]}], "infrared_active_frequencies_cm-1": [154, 163, 194, 287, 339, 738, 848, 1410], "permittivity_that_each_adds": [1.85, 0.04, 2.74, 1.01, 0.17, 0.02, 0.04, 0.56], "other_optical_frequencies_cm-1": [199, 219, 302, 306, 404, 725, 856, 1098, 1098, 1417], "highest_polar_longitudinal_frequency_cm-1": 1576}, "measured": ["The measured static permittivity is 9.58, at 900 MHz, at room temperature, by immersion in dielectric liquids, on a powdered mineral (Church et al., Bureau of Mines Report of Investigations 9194, 1988).", "The measured refractive index is 1.63, for light polarised along c, on a natural sample (Swanson et al., NBS Circular 539, 1959).", "The measured refractive index is 1.841, for light polarised in the basal plane, on a natural sample (Swanson et al., NBS Circular 539, 1959).", "A static permittivity can change greatly with temperature where a phonon is soft.", "An index that is measured with visible or near-infrared light lies above its long-wavelength limit, and the more so the nearer the light is to the gap.", "Measured: highest zone-centre phonon 1408 cm⁻¹ (powder, Raman).", "Measured: refractive index 1.7.", "Measured: size of the birefringence 0.228 (smithsonite, at 589 nm).", "Measured: size of the birefringence 0.23 (smithsonite, at 589 nm).", "Measured: size of the birefringence 0.225 (smithsonite, at 589 nm).", "Measured: static permittivity 9.5 (smithsonite)."], "structure": {"cell": {"a": 4.651, "c": 14.962}, "sites": [["Zn", "6b", 0, 0, 0], ["C", "6a", 0, 0, 0.25], ["O", "18e", 0.2763, 0, 0.25]], "relaxed_in": "r²SCAN", "starting_structure": "a measured one from the Crystallography Open Database"}, "ground_state": {"method": "r²SCAN", "program": "dft", "energy_above_hull_meV_per_atom": 0, "magnetic_order": "none"}, "notes_on_the_results": {"notes": ["Of the 6.44 that the ions add to the mean permittivity, 2.74 comes from the vibration at 194 cm⁻¹ (kinetic energy 59% O and 37% Zn), 1.85 from that at 154 cm⁻¹ (53% O and 39% Zn) and 1.01 from that at 287 cm⁻¹ (80% O and 16% Zn). The polar vibrations' mean frequency, weighted by what each adds and taken over inverse squares, is 196 cm⁻¹.", "The lowest optical vibration's kinetic energy is 53% O and 39% Zn, and the highest one's 76% C and 24% O.", "The structure's symmetry forbids piezoelectricity."]}, "run_times": {"this_property": ["r²SCAN DFPT Γ-point phonons, permittivity and Born charges with their ground state (10 atoms, 100 k-points): 66 s on 16 vCPUs (AMD EPYC)."]}}